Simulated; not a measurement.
{"material": "amorphous SiO₂/largely crystalline HfO₂ with an oxide layer of 75% Ti and 25% Sr", "family": "dipole layers between amorphous silica and largely crystalline hafnia", "design": {"dopant": "Ti", "codopant": "Sr", "share": 25}, "added_cations_1e14_per_cm2": {"Sr": 1.81, "Ti": 5.44}, "method": "Learned potentials made this structure. NEP89 quenched the two films, and PET-MAD relaxed them, and then, with every mass set to 25 u, melted the middle of the stack at 5000 K, held it at 3200 K for 4.5 ps, cooled it to 1400 K in 9 ps and then to 100 K, and relaxed it. r²SCAN at 500 eV (PAW, Γ point, dipole correction) then relaxed it for up to 12 steps, towards 0.12 eV/Å. Atoms tagged 0 stayed where the potentials put them, and those tagged 2 moved as one body. The undoped stacks' and crystalline oxides' values were calculated beforehand in the DFT code, with the same PAW files. A threshold shift is the vacuum step of a blank, which is the same stack with a layer of HfO₂, less this stack's.", "check_against_measurements": "This method missed its check: for six elements, differences between mean shifts were 0.32 V off, where 0.25 was allowed and predicting no change gives 0.44. That supports a large change's direction, and not its size. The other quantities are unchecked. Measured with Sr alone, in other stacks: the most negative of five caps of unknown dose (Kirsch et al., Applied Physics Letters, 2008), whose shifts were 0.25 to 0.6 V in size (Sivasubramani et al., VLSI Symposium 2007). Measured with Ti alone, in other stacks: about +0.25 V for 1 nm of its oxide (Maeng et al., Applied Physics Letters 96, 082905, 2010).", "limits": "There is no silicon channel, gate metal or fixed charge, and the layer was put at the interface by hand. The potentials have no explicit long-range electrostatics. PET-MAD's energies favour large dipoles more than r²SCAN's do, so it probably exaggerates differences between layers. The slab's free faces can set its gap. The melt's height is fixed by an assumed volume for each oxide, which the added thickness mostly repeats.", "note": "This is one small glass. Its step scatters from glass to glass by 0.6 to 1.2 V, depending on the layer, so only the mean of many is a prediction. A state's shares are as the DFT code divides it among the atoms, and another division would give other shares.", "zero_of_the_shifts": "The blank only adds HfO₂ to HfO₂, which should shift nothing, yet its vacuum step lies 0.26 ± 0.05 V from that of the stack with no layer, for an unknown cause. So the zero of these shifts is unsure by about that much, and those from the blank were mostly more negative than the measured ones.", "threshold_shift_of_all_cells_V": {"mean": -0.443, "standard_error": 0.079, "cells": 128, "mean_from_the_stack_with_no_layer": -0.178}, "r2SCAN": {"vacuum_step_hafnia_less_silica_eV": -0.722, "slab_gap_eV": 3.56, "highest_filled_state_shares": {"O": 0.95, "Si": 0.0, "Hf": 0.04, "Ti": 0.0, "Sr": 0.0}, "lowest_empty_state_shares": {"O": 0.21, "Si": 0.01, "Hf": 0.02, "Ti": 0.76, "Sr": 0.0}, "threshold_shift_V": -0.244, "largest_force_left_eV_per_angstrom": 0.075, "dopants": {"Sr": {"effective_coordination_number": 5.03, "oxygen_bond_angstrom": 2.517, "share_of_its_oxygens_on_Si": 0.42, "share_of_its_oxygens_on_Hf": 0.5}, "Ti": {"effective_coordination_number": 4.25, "oxygen_bond_angstrom": 1.847, "share_of_its_oxygens_on_Si": 0.24, "share_of_its_oxygens_on_Hf": 0.57}}, "Si_O_Si_bridges": 45, "oxygens_on_one_Si": 6, "O_O_bonds": 0}, "HSE06_on_that_structure": {"vacuum_step_hafnia_less_silica_eV": -0.775, "slab_gap_eV": 4.818}, "structure_from_the_learned_potentials": {"cell_angstrom": [10.5, 10.5, 29.0], "elements": "O Si Si Si O O O Si O O O O O O O Si O O Si Si O O Si O O Si O O Si O Si O Si O Si O O O Si O O O O O Si Si O O O Si O O O O Si O O Si O O O O O Si O Si O Si Si Si O O O O Hf O O O Hf Hf O Hf O Hf Hf O O Hf O O O O Hf O O O O Hf Hf O O O Hf O O Hf O O O O Hf O Hf Hf O O Hf Hf Hf O O O O O O O O O Hf O O Hf Hf Hf Hf O O O O Hf O O O O O O Ti O O O Sr O O Ti Ti Ti O Ti O O O O Sr O Ti O", "tags": "0001010110010101001110110111000101111000000100001001010101111010110001011212121111122222121211121222222211212221121212112122121111212212112221111111111111111111111111", "positions_angstrom": [[7.743, 0.365, 5.594], [9.655, 6.299, 8.213], [7.18, 1.645, 6.469], [8.466, 6.098, 11.135], [1.966, 5.513, 5.796], [3.002, 3.892, 9.833], [10.245, 7.582, 7.428], [1.877, 9.186, 10.316], [1.126, 0.016, 10.865], [6.762, 8.245, 5.4], [7.498, 1.3, 8.047], [9.304, 1.027, 10.309], [8.402, 5.485, 7.562], [5.201, 10.179, 12.31], [0.429, 5.288, 8.135], [5.505, 1.295, 12.215], [3.124, 0.401, 6.821], [3.268, 7.054, 7.559], [0.54, 6.888, 11.782], [3.728, 3.655, 11.279], [6.922, 6.547, 11.263], [9.973, 4.476, 5.843], [5.294, 6.354, 11.211], [4.926, 7.522, 12.297], [5.882, 6.712, 7.387], [8.872, 4.142, 13.254], [9.412, 7.042, 12.094], [7.282, 9.953, 10.106], [1.796, 0.036, 7.691], [5.55, 1.588, 6.27], [4.544, 6.226, 8.145], [0.966, 7.861, 10.558], [3.195, 3.532, 8.237], [9.082, 6.458, 9.702], [0.952, 3.828, 11.859], [3.498, 10.481, 16.588], [8.703, 5.455, 14.192], [1.057, 1.199, 8.585], [6.973, 10.341, 8.596], [4.412, 6.795, 5.26], [4.245, 4.676, 7.763], [9.366, 8.758, 5.409], [4.045, 2.17, 8.346], [4.789, 4.863, 11.632], [7.913, 9.271, 5.989], [8.308, 4.665, 6.165], [7.144, 5.593, 5.362], [2.264, 9.379, 8.736], [4.442, 2.201, 11.368], [2.872, 6.86, 5.981], [5.365, 10.351, 8.238], [4.729, 6.582, 9.717], [7.734, 9.245, 7.638], [3.181, 9.028, 11.218], [6.051, 6.814, 5.775], [0.682, 2.696, 10.75], [7.751, 3.126, 6.139], [8.107, 0.361, 11.224], [8.501, 10.04, 12.503], [1.404, 7.154, 13.097], [0.706, 5.332, 11.305], [1.903, 3.441, 7.225], [8.48, 4.569, 11.722], [0.908, 4.65, 6.702], [2.495, 3.705, 12.355], [4.121, 8.956, 12.506], [0.64, 10.018, 6.72], [0.274, 8.526, 6.228], [4.538, 0.976, 7.388], [0.389, 1.245, 10.1], [1.712, 7.989, 5.591], [6.974, 1.518, 11.574], [3.341, 2.027, 18.635], [2.229, 5.825, 21.918], [10.032, 2.319, 19.559], [10.202, 2.33, 21.712], [8.79, 2.461, 17.851], [2.23, 9.326, 21.921], [4.943, 2.482, 19.685], [4.943, 5.869, 19.564], [8.74, 0.581, 19.693], [10.129, 5.956, 19.564], [8.981, 9.88, 17.407], [3.695, 9.324, 23.318], [6.36, 0.581, 22.217], [7.475, 2.332, 21.919], [4.947, 5.83, 21.734], [6.36, 7.579, 22.217], [3.051, 9.682, 19.12], [4.99, 0.578, 23.691], [0.64, 5.432, 15.356], [7.806, 4.081, 23.735], [9.9, 9.328, 19.567], [1.221, 5.877, 18.29], [0.888, 4.008, 20.078], [7.472, 9.331, 21.922], [6.109, 7.546, 20.104], [3.695, 2.324, 23.319], [8.952, 2.329, 23.299], [10.244, 7.58, 23.666], [7.804, 0.582, 23.734], [10.201, 5.828, 21.711], [3.694, 5.824, 23.316], [4.947, 9.33, 21.735], [3.771, 5.418, 17.764], [2.09, 0.584, 17.99], [2.547, 7.574, 23.735], [0.81, 0.588, 19.915], [2.547, 4.074, 23.734], [4.991, 7.576, 23.692], [1.116, 0.574, 22.199], [6.418, 5.865, 17.987], [2.373, 7.655, 18.457], [1.115, 4.074, 22.197], [5.782, 0.598, 20.032], [2.547, 0.574, 23.74], [7.556, 4.151, 18.295], [8.952, 5.828, 23.299], [2.278, 3.998, 18.518], [3.561, 7.279, 19.973], [10.246, 4.076, 23.667], [0.867, 7.675, 20.094], [10.243, 0.579, 23.667], [4.991, 4.078, 23.693], [8.983, 7.557, 19.185], [4.948, 2.331, 21.736], [6.515, 9.49, 18.229], [7.095, 1.105, 16.027], [4.939, 9.171, 19.604], [5.693, 8.476, 15.515], [2.23, 2.323, 21.921], [6.545, 7.777, 17.207], [1.115, 7.575, 22.197], [8.951, 9.329, 23.299], [7.465, 0.786, 18.03], [7.474, 5.83, 21.92], [2.415, 7.859, 16.31], [6.228, 4.175, 20.051], [7.805, 7.579, 23.733], [6.36, 4.08, 22.217], [10.2, 9.329, 21.712], [5.639, 3.823, 15.776], [4.503, 8.019, 17.742], [3.701, 4.174, 19.934], [10.438, 3.594, 13.148], [6.28, 2.497, 18.187], [6.555, 2.435, 14.987], [10.478, 7.878, 15.429], [9.048, 5.183, 17.192], [0.836, 9.142, 18.028], [7.366, 8.321, 13.57], [8.012, 7.446, 15.898], [0.909, 2.425, 18.068], [3.96, 4.646, 16.068], [10.42, 9.458, 16.432], [9.378, 6.232, 15.729], [5.428, 1.826, 13.737], [3.922, 8.942, 15.845], [8.104, 2.985, 14.07], [0.811, 0.473, 16.16], [3.488, 9.003, 13.979], [3.35, 5.824, 14.858], [0.15, 2.916, 15.816], [2.597, 3.562, 16.42], [1.723, 6.763, 14.875], [8.902, 4.256, 19.733]]}, "structure_after_r2SCAN": {"cell_angstrom": [10.5, 10.5, 29.0], "elements": "O Si Si Si O O O Si O O O O O O O Si O O Si Si O O Si O O Si O O Si O Si O Si O Si O O O Si O O O O O Si Si O O O Si O O O O Si O O Si O O O O O Si O Si O Si Si Si O O O O Hf O O O Hf Hf O Hf O Hf Hf O O Hf O O O O Hf O O O O Hf Hf O O O Hf O O Hf O O O O Hf O Hf Hf O O Hf Hf Hf O O O O O O O O O Hf O O Hf Hf Hf Hf O O O O Hf O O O O O O Ti O O O Sr O O Ti Ti Ti O Ti O O O O Sr O Ti O", "tags": "0001010110010101001110110111000101111000000100001001010101111010110001011212121111122222121211121222222211212221121212112122121111212212112221111111111111111111111111", "positions_angstrom": [[7.743, 0.365, 5.594], [9.655, 6.299, 8.213], [7.18, 1.645, 6.469], [8.536, 6.133, 11.147], [1.966, 5.513, 5.796], [3.033, 3.918, 9.827], [10.245, 7.582, 7.428], [1.889, 9.233, 10.315], [1.163, 0.072, 10.876], [6.762, 8.245, 5.4], [7.498, 1.3, 8.047], [9.337, 1.108, 10.251], [8.402, 5.485, 7.562], [5.253, 10.23, 12.224], [0.429, 5.288, 8.135], [5.568, 1.341, 12.176], [3.124, 0.401, 6.821], [3.268, 7.054, 7.559], [0.62, 6.946, 11.734], [3.801, 3.692, 11.255], [6.987, 6.562, 11.243], [9.973, 4.476, 5.843], [5.36, 6.382, 11.182], [5.002, 7.573, 12.228], [5.882, 6.712, 7.387], [9.038, 4.217, 13.292], [9.492, 7.082, 12.094], [7.336, 9.973, 10.097], [1.796, 0.036, 7.691], [5.55, 1.588, 6.27], [4.544, 6.226, 8.145], [0.947, 7.926, 10.491], [3.195, 3.532, 8.237], [9.117, 6.476, 9.702], [1.054, 3.893, 11.813], [3.908, 10.722, 16.414], [9.005, 5.454, 14.332], [1.057, 1.199, 8.585], [6.973, 10.341, 8.596], [4.412, 6.795, 5.26], [4.245, 4.676, 7.763], [9.366, 8.758, 5.409], [4.045, 2.17, 8.346], [4.874, 4.887, 11.6], [7.913, 9.271, 5.989], [8.308, 4.665, 6.165], [7.144, 5.593, 5.362], [2.264, 9.379, 8.736], [4.488, 2.234, 11.34], [2.872, 6.86, 5.981], [5.365, 10.351, 8.238], [4.759, 6.598, 9.703], [7.734, 9.245, 7.638], [3.204, 9.052, 11.193], [6.051, 6.814, 5.775], [0.74, 2.748, 10.73], [7.751, 3.126, 6.139], [8.155, 0.442, 11.171], [8.6, 10.161, 12.452], [1.56, 7.282, 12.963], [0.794, 5.392, 11.254], [1.903, 3.441, 7.225], [8.579, 4.64, 11.781], [0.908, 4.65, 6.702], [2.583, 3.763, 12.338], [4.199, 8.998, 12.437], [0.64, 10.018, 6.72], [0.274, 8.526, 6.228], [4.538, 0.976, 7.388], [0.426, 1.293, 10.1], [1.712, 7.989, 5.591], [7.01, 1.583, 11.489], [3.787, 2.332, 18.443], [2.688, 6.15, 21.733], [10.472, 2.637, 19.391], [10.661, 2.655, 21.527], [9.202, 2.789, 17.689], [2.689, 9.651, 21.736], [5.366, 2.815, 19.505], [5.377, 6.184, 19.379], [9.179, 0.91, 19.558], [10.553, 6.262, 19.35], [9.392, 10.247, 17.244], [4.154, 9.649, 23.134], [6.819, 0.906, 22.032], [7.934, 2.657, 21.734], [5.406, 6.155, 21.55], [6.819, 7.904, 22.032], [3.501, 10.006, 18.952], [5.449, 0.903, 23.506], [1.036, 5.722, 15.245], [8.265, 4.406, 23.55], [10.33, 9.656, 19.416], [1.708, 6.185, 18.157], [1.335, 4.312, 19.89], [7.931, 9.656, 21.737], [6.558, 7.856, 19.906], [4.154, 2.649, 23.134], [9.411, 2.654, 23.114], [10.703, 7.905, 23.481], [8.263, 0.907, 23.549], [10.66, 6.154, 21.527], [4.153, 6.149, 23.132], [5.406, 9.655, 21.55], [4.255, 5.648, 17.568], [2.518, 0.895, 17.822], [3.006, 7.899, 23.55], [1.265, 0.906, 19.736], [3.006, 4.4, 23.55], [5.45, 7.901, 23.507], [1.574, 0.9, 22.015], [6.87, 6.155, 17.806], [2.776, 7.997, 18.352], [1.574, 4.399, 22.012], [6.272, 0.934, 19.807], [3.006, 0.899, 23.555], [8.009, 4.468, 18.195], [9.411, 6.153, 23.114], [2.718, 4.304, 18.344], [4.013, 7.6, 19.825], [10.705, 4.401, 23.482], [1.301, 8.002, 19.913], [10.702, 0.904, 23.482], [5.45, 4.403, 23.508], [9.419, 7.906, 19.047], [5.407, 2.656, 21.551], [6.948, 9.774, 18.061], [7.322, 1.258, 15.977], [5.386, 9.481, 19.434], [6.045, 8.676, 15.347], [2.689, 2.648, 21.736], [6.965, 8.062, 17.047], [1.574, 7.9, 22.012], [9.41, 9.654, 23.114], [7.835, 1.101, 17.953], [7.933, 6.155, 21.735], [2.814, 8.073, 16.244], [6.674, 4.504, 19.881], [8.264, 7.904, 23.549], [6.819, 4.405, 22.033], [10.659, 9.654, 21.527], [5.938, 4.04, 15.544], [4.932, 8.293, 17.597], [4.136, 4.49, 19.771], [10.594, 3.673, 13.13], [6.699, 2.858, 18.014], [6.72, 2.513, 14.901], [10.891, 8.146, 15.345], [9.588, 5.648, 17.283], [1.25, 9.482, 17.861], [7.561, 8.384, 13.451], [8.425, 7.716, 15.73], [1.343, 2.728, 17.897], [4.33, 4.921, 15.867], [10.81, 9.779, 16.281], [9.815, 6.503, 15.676], [5.538, 1.838, 13.706], [4.293, 9.143, 15.75], [8.234, 3.009, 13.955], [1.238, 0.77, 15.99], [3.595, 9.017, 13.924], [3.705, 6.113, 14.657], [0.616, 3.158, 15.643], [2.971, 3.846, 16.233], [2.109, 7.069, 14.729], [9.342, 4.537, 19.639]]}, "run_times": ["melt and quench of 2 cells with the learned potential PET-MAD, 64 runs (166 atoms): 2,059 to 6,243 s each on 4 vCPUs (AMD EPYC, Intel Xeon).", "r²SCAN relaxation, 128 runs (166 atoms): 95 to 902 s each on 16 vCPUs (AMD EPYC, Intel Xeon).", "HSE06 single point, 4 runs (166 atoms): 474 to 616 s each on 16 vCPUs (AMD EPYC)."]}